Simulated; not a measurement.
{"formula": "Ta2OCl8", "space_group": "C2/m", "property": "spin–orbit splittings at the band edges", "method": {"name": "r²SCAN with spin–orbit coupling", "program": "dft", "known_error": "In our tests on 11 semiconductors with no atom heavier than tellurium, r²SCAN's split-off energies were typically 5% under the measured ones (in Carrier and Wei, arXiv:cond-mat/0403409), while its gaps are usually too narrow, and its spin splittings have had only one test against measurement (Sakano et al., arXiv:1205.3005)."}, "notes": ["The bands, and so the gap, were made self-consistent with spin–orbit coupling, with no atom moved.", "The crystal has an inversion, which with time reversal keeps every level twofold, so no band's spins are split.", "Coordinates of k are in the reciprocal axes of the conventional cell.", "The remaining notes are on the crystal's structure and ground state.", "In a crystal of molecules, the gap in r²SCAN+rVV10 was typically 35 to 45% narrower than by G₀W₀ in our tests."], "structure": {"cell": {"a": 8.406, "b": 10.267, "c": 7.793, "beta": 102.01}, "sites": [["Ta", "4i", 0.1291, 0, 0.2316], ["O", "2a", 0, 0, 0], ["Cl", "4i", 0.2801, 0, 0.5199], ["Cl", "4i", 0.3562, 0, 0.1187], ["Cl", "8j", 0.0182, 0.1958, 0.2764]], "relaxed_in": "r²SCAN+rVV10", "starting_structure": "a calculated one from the Alexandria database"}, "values": {"r²SCAN_gap_without_the_coupling_eV": 3.23, "r²SCAN_gap_with_the_coupling_eV": 3.17, "valence_top_at": "zone-boundary point k = (0, 0, 0.5)", "conduction_bottom_at": "near k = (0.5, 0, −0.42)", "valence_spin_splitting_meV": 0, "valence_spin_splitting_coefficient_α_eV_Å": 0, "conduction_spin_splitting_meV": 0, "conduction_spin_splitting_coefficient_α_eV_Å": 0}, "ground_state": {"method": "r²SCAN+rVV10", "program": "dft", "energy_above_hull_meV_per_atom": 75, "magnetic_order": "none"}, "notes_on_the_results": {"notes": ["Without the coupling, neither edge is a threefold level that lies clear of the other bands, so no split-off energy is given."]}, "run_times": {"this_property": ["r²SCAN single point, 2 runs (11 atoms): 8 s (32 k-points) and 17 s (147 k-points) on 4 vCPUs (Intel Xeon).", "r²SCAN single point with band energies (11 atoms, 32 k-points, bands at 86 k-points): 9 s on 16 vCPUs (Intel Xeon).", "r²SCAN single point with band energies, 2 runs (11 atoms, 32 k-points): 11 s (bands at 20 k-points) and 14 s (bands at 44 k-points) on 4 vCPUs (Intel Xeon).", "r²SCAN+SOC single point with band energies (11 atoms, 32 k-points, with a search for the band edges over many further k-points): 16 s on 16 vCPUs (Intel Xeon).", "Together these used 10 vCPU-minutes."]}}